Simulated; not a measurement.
{"formula": "Cu2HgSiSeS3", "space_group": "Cm", "property": "refractive index and optical absorption", "method": {"name": "r²SCAN by independent particles, moved to HSE06's gap, without excitons, local fields, phonons or spin–orbit coupling", "program": "dft", "known_error": "In our tests on 54 crystals with direct gaps over 1.2 eV, it missed the refractive index measured below the gap by 3% on average, while Abbe numbers were about a quarter too high, and absorption near the edge was often only half the measured."}, "notes": ["The onsets share the error of HSE06's gap. In our tests on 80 compounds of Cu or Ag, HSE06 missed the measured gap by 0.35 eV on average, and was usually too narrow.", "The remaining notes are on the crystal's structure and ground state.", "r²SCAN puts Cu's and Ag's filled d levels too high, so such a compound's gap is typically 0.6 to 1.1 eV too narrow, and can close."], "caution": "Some of these results are doubtful; see the notes after them.", "values": {"refractive_index_at_long_wavelengths": 2.78, "electronic_permittivity": 7.74, "refractive_index_at_589_nm": 3.05, "refractive_index_at_589_nm_by_polarisation": {"perpendicular to the ab plane": 2.94, "along b": 3.05, "along a": 3.17}, "birefringence_at_long_wavelengths": 0.115, "birefringence_at_589_nm": 0.236, "abbe_number": null, "onset_of_direct_absorption_at_1_per_μm_eV": 1.44, "onset_above_band_gap_eV": 0.05, "onset_of_direct_absorption_at_10_per_μm_eV": 2.46, "direct_absorption_at_589_nm_per_μm": 6.9, "efficiency_of_an_ideal_solar_cell_0.5_μm_thick_by_direct_absorption_percent": 31.3}, "structure": {"cell": {"a": 7.843, "b": 7.824, "c": 6.486, "beta": 126.52}, "sites": [["Cu", "4b", 0, 0.2351, 0], ["Hg", "2a", 0.4928, 0, 0.4884], ["Si", "2a", 0.9786, 0, 0.477], ["Se", "2a", 0.3418, 0, 0.7571], ["S", "2a", 0.8974, 0, 0.7409], ["S", "4b", 0.358, 0.2831, 0.2236]], "relaxed_in": "r²SCAN", "starting_structure": "a calculated one from the Open Quantum Materials Database"}, "ground_state": {"method": "r²SCAN", "program": "dft", "energy_above_hull_meV_per_atom": 30, "magnetic_order": "none"}, "notes_on_the_results": {"notes": ["Every transition is moved up by 0.80 eV, which makes the least direct gap 1.39 eV, as in HSE06. That is also its band gap.", "The transition across r²SCAN's least direct gap, at Γ, is weak: its Kane energy 2|p|²/m is 0.96 eV, as a mean over polarisations. The first transition at that point whose mean Kane energy is 1 eV or more lies 0.06 eV higher.", "The polarisations' onsets lie close together: their spread, from where one reaches 1 per μm to where all do, is 0.08 eV.", "Up to 8 eV, the mean ε₂, smoothed, has peaks of 4.2 at 2.9 eV and 12 at 5.1 eV.", "Light of 589 nm lies above the direct gap, so the index there is the real part of a complex one, which we haven't tested and which can change fast with the wavelength. The mean index rises by 0.0532 from 656 to 486 nm, for an Abbe number of 38.6, which doesn't count, since the crystal absorbs at or near those wavelengths.", "Sunlight (AM1.5G) offers 33.2 mA/cm² above the band gap of 1.39 eV, of which a film 500 nm thick on a mirror, with no reflection at its front, absorbs 31.1. With only the radiative loss of a perfect absorber with that gap, a film's efficiency would be 31.3%. That is as uncertain as the absorption near the edge.", "The shift exceeds the gap that it corrects, so the strength of the absorption near the edge is uncertain. If p, d or f levels of Hg form a band edge, spin–orbit coupling mixes them, which can brighten a weak or forbidden transition, though not one that parity forbids."]}, "run_times": {"this_property": ["HSE06 single point with band energies (8 atoms, 100 k-points, bands at 4 k-points): 1.7 min on 16 vCPUs (Intel Xeon).", "r²SCAN single point with independent-particle optics, 2 runs (8 atoms, 200 k-points): 18 s (1 k-point for the optics, 12 empty bands) and 6.4 min (32 empty bands) on 4 vCPUs (AMD EPYC).", "Together these used 54 vCPU-minutes."]}}